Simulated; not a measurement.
{"formula": "Rh6ZnAl5", "space_group": "Cmmm", "property": "plasma frequency and Fermi velocity", "method": {"name": "r²SCAN", "program": "The DFT code and BoltzTraP2 26.3.1", "known_error": "In our tests on 28 metals, its plasma frequencies missed the measured ones by 13% in the median and were mostly too high, most of all in the magnets Fe and FeSn, at 1.7 and 2.6 times the measured."}, "notes": ["BoltzTraP2 interpolated the bands from 228 irreducible k-points. The sums over the Fermi surface are at 300 K, without spin–orbit coupling. The plasma frequency is Drude's, unscreened. All electrons are taken to have one mean free path λ, which isn't calculated. Correlations that make electrons heavier are left out."], "values": {"plasma_frequency_eV": 4.69, "rms_fermi_velocity_1e5_m_per_s": 9.01, "resistivity_times_mean_free_path_1e-16_ohm_m2": 22.7, "lowest_plasma_frequency_eV": 4.49, "highest_plasma_frequency_eV": 4.85, "resistivity_times_mean_free_path_along_best_axis_1e-16_ohm_m2": 20.5, "resistivity_times_mean_free_path_along_worst_axis_1e-16_ohm_m2": 24.8}, "structure": {"cell": {"a": 4.209, "b": 12.629, "c": 5.954}, "sites": [["Rh", "4k", 0, 0, 0.2536], ["Rh", "8n", 0, 0.3319, 0.251], ["Zn", "2b", 0.5, 0, 0], ["Al", "2c", 0.5, 0, 0.5], ["Al", "4i", 0, 0.1652, 0], ["Al", "4j", 0, 0.1669, 0.5]], "relaxed_in": "r²SCAN", "starting_structure": "a calculated one from the Alexandria database"}, "ground_state": {"method": "r²SCAN", "program": "dft", "energy_above_hull_meV_per_atom": 0, "magnetic_order": "none"}, "notes_on_the_results": {"notes": ["The plasma frequency is 4.85 eV along a, 4.73 along b and 4.49 along c, with a root mean square of 4.69. On their own k-mesh, these sums have 0.14 states per eV and atom at the Fermi level.", "The resistivity times λ is 20.5 × 10⁻¹⁶ Ω m² along a, 23.2 along b and 24.8 along c, with a harmonic mean of 22.7."]}, "run_times": {"this_property": ["r²SCAN single point with band energies, 3 runs (12 atoms, 320 k-points): from 9 s (bands at 99 k-points) to 15 s (bands at 320 k-points) on 16 vCPUs (AMD EPYC), summing to 36 s.", "BoltzTraP2, band interpolation and Boltzmann transport, 2 runs (12 atoms, 6 bands): 14 s (228 irreducible k-points) and 15 s (99 irreducible k-points) on 4 vCPUs (AMD EPYC).", "Together these used 12 vCPU-minutes."]}}